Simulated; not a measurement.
{"what": "Modifying a surface, as before an etch: H replaced by Br, on diamond(100)-(2×1), with one H on each dimer atom", "coverage": "12 exchanges in the cell, which is 11.9 per nm², or 3/4 for each (1×1) cell of the unreconstructed face", "series": "The coverage changes, through 1, 4, 8, 12 and 16 in the cell.", "method": "Plane-wave PAW DFT in our DFT code, with a smooth cutoff centred on 570 eV, a Γ-centred 3×3 mesh, a dipole correction, and Gaussian smearing of 0.02 eV, extrapolated to zero. Slabs and gases were relaxed in r²SCAN+rVV10. RPBE, rev-vdW-DF2 and HSE06 are single points on the r²SCAN+rVV10 structures and lattice, and of those only rev-vdW-DF2 has dispersion. The cell keeps the untreated lattice, so a modified layer can be strained. Energies have no zero-point, thermal or spin–orbit terms, and none is a barrier. Each slab's energy had a search for lower electronic states, spin-polarised ones included (a lighter one in HSE06). Each gas is the lowest of a few shapes, in each functional's own lowest spin, which needn't be the measured ground state.", "starting_surface": "C₁₂₈H₃₂, over 101.2 Å². The slab was cut from the bulk crystal, with 8 atomic layers and a back of H-ended dimers. The lowest 3 layers and their H are held.", "search": "Basin hopping with short anneals, on the learned potentials PET-MAD-XS and PET-MAD-S (1.6), which have no spin, tried 14,147 structures, with the added atoms on the surface, in its bonds and beneath it. From the lowest, 400 more were tried on another learned potential. In at least one round the lowest there didn't count, as part of its layer had come off or stood too high. The lowest structures at a neighbouring coverage (after a further search) and with other added elements were also tried here, first on a learned potential. The structure shown was missed by this coverage's own search, and found by a further search from a neighbouring coverage's lowest. The surface's own atoms could move, but none was added or lost beyond the exchange, which fixes only the net composition. A structure didn't count if a molecule had come off (but for a hydride that hydrogen bonds hold), if two like added atoms had bonded, if one lay among the held atoms, or if it stood over 6 Å above the starting top. DFT calculated 23 of them and relaxed 13, with PET-MAD-S choosing the optimiser's steps. DFT ranked them without spin, apart from the few that had a search for lower states, and then tried 9 of the others again with spin. The lowest in this cell needn't be the real surface's form, nor one that it can reach.", "known_errors": "This kind's check against measurements passed for structures, and missed for energies and levels. In r²SCAN+rVV10, 25 bond lengths of adatoms on metals, Si and Ge were off by a mean 1.3% (0.03 Å), and the commonest site was right in all 30 layers, though for I on Ni(100) the lowest structure was a rebuilt one, and not the measured overlayer. It overbound H, O, Cl and I on metals by a mean 12% of the bond to the free atom (0.41 eV in 14 cases, against a mark of 8%), and by 28% in the four with a halogen. On those 14, rev-vdW-DF2 erred by 12% and RPBE by 5%. They take the lowest calculated coverage, which can be below the measured one. In r²SCAN+rVV10, eight changes of a work function, ionisation energy or electron affinity were off by a mean 38% (0.51 eV, against a mark of 25%), and 11 of 12 measured signs were right. The largest error was 87% (2.6 eV), for O on diamond, where the search found a rebuilt layer that the real surface needn't have. No binding energy was checked on a semiconductor. Against nine measured enthalpies of reactions among main-group gases, the bare electronic energies were off by a mean 2% (0.16 eV) in r²SCAN+rVV10, 8% in RPBE, 5% in rev-vdW-DF2 and 2% in HSE06. Against four of tungsten's fluorides, which also lack spin–orbit coupling, r²SCAN+rVV10 overbound by a mean 7% (0.9 eV). Removal energies haven't been checked against measurements, and aren't etch rates. They can jump by several eV between coverages, with how well the hole heals. Of about 1,600 whose remaining atoms another calculation also reached, a fifth were over 10% lower with the rest in its lowest known form. RPBE's removal energies can be far below the others'. In one test each on Si, TiN and HfO₂, relaxing the slabs in RPBE at its own volume raised them by 1, 5 and 19% (up to 0.65 eV), which closed under a fifth of that difference. A second search, twice as hard and from another seed, ended over 0.05 eV a cell above or below the first in 3 of 78 plain overlayers, and in 33 of 76 rebuilt layers. Those 33 differed by a median 3% of the mean reaction energy (0.04 eV), and four by over 10%. On the same structures and one k-point, VASP differed from our DFT code by a mean 0.7% in both 173 reaction energies (0.01 eV) and 100 removal energies (0.03 eV). Lower structures can still have been missed. A rebuilt layer's shift of levels depends on the structure that its search ended in, which all the methods share. In 76 such layers a second search moved it by a mean 22% (0.24 eV) in r²SCAN+rVV10, and by up to 2 eV, with a change of sign. It moved 78 plain overlayers' shifts by a mean 4%, and seven of those by 0.05 to 0.5 eV.", "lowest_structure_in_r²SCAN+rVV10": "Back bonds broken in the cell, besides those of the atoms that were exchanged: 32. Added atoms that lie beneath a neighbour: 0. Atoms other than H, N, O, S and halogens that lie over 1.2 Å from the starting places that they best match: 30 C (up to 3.6 Å; 16 lifted by over 1.5 Å, and at most 3.3). With so many moved, another matching of the atoms could give far fewer broken and new bonds. New bonds among the surface's own atoms: 16 C–C.", "reaction_energies_eV (negative is downhill)": [{"reaction": "H(surface) + HBr(g) → Br(surface) + H₂(g)", "mean_from_the_starting_surface": {"r²SCAN+rVV10": 1.76, "RPBE": 1.89, "rev-vdW-DF2": 1.72, "HSE06": 2.19}, "methods_on_its_sign": "they agree", "mean_from_8_to_12_in_the_cell": {"r²SCAN+rVV10": 3.71, "RPBE": 3.07, "rev-vdW-DF2": 3.7, "HSE06": 4.26}}, {"reaction": "H(surface) + 1/2 Br₂(g) → Br(surface) + 1/2 H₂(g)", "mean_from_the_starting_surface": {"r²SCAN+rVV10": 1.24, "RPBE": 1.41, "rev-vdW-DF2": 1.28, "HSE06": 1.64}, "methods_on_its_sign": "they agree"}], "taking_off_an_atom": {"about": "The energy to take one atom of the surface into the gas, alone or with ligands from within 5 Å. PET-MAD-S ranked up to 12 unlike atoms that have enough within that reach, mostly with only their own and the nearest others, and DFT relaxed what the easiest of those left behind. That had no further search, so each value is an upper bound on its reaction's energy in this cell. A lone atom was taken from a modified site. Bonds and moves are net changes, since a like atom can drop into the hole. Only these products were tried.", "from_this_surface": [{"leaves_as": "CBr₂(g)", "its_unpaired_electrons_in_r²SCAN+rVV10": 0, "energy_eV": {"r²SCAN+rVV10": 5.97, "RPBE": 3.5, "rev-vdW-DF2": 5.62, "HSE06": 5.44}, "methods_on_the_sign": "they agree", "bonds_cut": {"C–C": 2}, "its_ligands": "It had 2 of its 2 ligands already.", "atoms_tried": 10, "largest_move_of_the_rest_Å": 0.71}, {"leaves_as": "CBr₄(g)", "its_unpaired_electrons_in_r²SCAN+rVV10": 0, "energy_eV": {"r²SCAN+rVV10": 4.56, "RPBE": 1.6, "rev-vdW-DF2": 4.42, "HSE06": 3.47}, "methods_on_the_sign": "they agree", "bonds_cut": {"C–C": 2, "C–Br": 3}, "its_ligands": "It had 1 of its 4 ligands, and took 3 from other atoms.", "atoms_tried": 12, "largest_move_of_the_rest_Å": 0.81}], "from_the_starting_surface": [{"leaves_as": "CH(g)", "its_unpaired_electrons_in_r²SCAN+rVV10": 1, "energy_eV": {"r²SCAN+rVV10": 10.74, "RPBE": 10.02, "rev-vdW-DF2": 10.79, "HSE06": 11.13}, "methods_on_the_sign": "they agree", "bonds_cut": {"C–C": 3}, "its_ligands": "It had 1 of its 1 ligand already.", "atoms_tried": 3, "largest_move_of_the_rest_Å": 0.38}]}, "the_modified_layer": {"about": "All in r²SCAN+rVV10, as means over each group. For the surface's own atoms, two numbers are the values before and after the modification. Bonds are judged by distance. A back bond joins two of the starting surface's atoms, other than H and terminal groups, and counts as broken once it's 25% longer or another atom has gone into it. ICOHP (more negative for a stronger covalent bond, and not a bond energy) and the bond order ICOBI come from our DFT code's own, still provisional projection, and compare only between bonds of the same elements. Bader's charges are left out where their basins are in doubt. Löwdin's depend on the projection, and show only trends.", "added_atoms": [{"atoms": "12 Br, bonded to 1 C", "height_over_those_Å": 1.47, "Bader_charge_e": -0.04, "Löwdin_charge_e": 0.07, "Br–C": {"length_Å": 1.934, "range_Å": [1.87, 2.01], "ICOHP_eV": -7.02, "ICOBI": 0.97}}], "lowest_and_highest_added_atom_over_the_starting_top_Å": [-0.93, 3.29], "mean_distance_to_the_nearest_like_added_atom_Å": {"Br": 3.18}, "the_surface's_atoms": [{"atoms": "2 C, bonded to 1 Br of the added atoms", "rise_Å": 0.01, "Bader_charge_e": [0.0, -0.03], "change_of_Löwdin_charge_e": -0.04, "back_bonds_an_atom": {"before": 4.0, "kept": 2.0, "broken": 2.0, "new": {"C": 1.0}}, "kept_back_bonds": {"to": "C", "length_Å": [1.519, 1.544], "ICOHP_eV": [-11.08, -10.68], "ICOBI": [0.949, 0.965]}}, {"atoms": "6 lifted C, bonded to 1 Br of the added atoms", "rise_Å": 3.16, "Bader_charge_e": [0.01, -0.05], "change_of_Löwdin_charge_e": -0.04, "size_of_the_Hirshfeld_moment_μB": [0, 0.09], "back_bonds_an_atom": {"before": 4.0, "kept": 2.0, "broken": 2.0}, "kept_back_bonds": {"to": "C", "length_Å": [1.538, 1.413], "ICOHP_eV": [-10.65, -15.39], "ICOBI": [0.973, 1.334]}}, {"atoms": "2 lifted C, bonded to 2 Br of the added atoms", "rise_Å": 3.26, "Bader_charge_e": [0.01, 0.0], "change_of_Löwdin_charge_e": -0.03, "back_bonds_an_atom": {"before": 4.0, "kept": 2.0, "broken": 2.0}, "kept_back_bonds": {"to": "C", "length_Å": [1.538, 1.509], "ICOHP_eV": [-10.65, -12.18], "ICOBI": [0.973, 1.033]}}], "broken_back_bonds_in_the_cell": 32, "the_cell's_net_and_summed_absolute_moments_μB": {"after": [-0.0, 5.0]}}, "levels_eV": {"about": "The edges are the highest filled and lowest empty levels on the mesh, from the vacuum over the top face. The whole slab's are often states of its untreated back, so the upper half's take only levels with a third or more of their weight above about the starting slab's middle, and can jump by 1 eV or more as a level crosses that share. They are a thin slab's, which may be surface states, and aren't the bulk's ionisation energy or electron affinity.", "edges": {"r²SCAN+rVV10": {"before": {"whole_slab": [-4.39, -0.44], "upper_half": [-4.39, -0.44]}, "after": {"whole_slab": [-5.14, -4.44], "upper_half": [-5.14, -4.44]}}, "HSE06": {"before": {"whole_slab": [-4.87, -0.55], "upper_half": [-4.87, -0.55]}, "after": {"whole_slab": [-5.32, -4.25], "upper_half": [-5.32, -4.25]}}}, "rise_of_the_vacuum_level_over_the_held_atoms'_potential": {"r²SCAN+rVV10": 2.01, "RPBE": 1.89, "rev-vdW-DF2": 1.81, "HSE06": 2.06}}, "other_structures": {"others_that_r²SCAN+rVV10_relaxed_to_within_0.01_to_0.2_eV_a_cell": 3, "some_with_other_sites_or_bonds (which needn't be the next lowest)": [{"r²SCAN+rVV10_energy_above_this_one_eV_a_cell": 0.08, "added_atoms": "12 Br bonded to 1 C. Broken bonds of the surface's own: 35. New ones: 19."}, {"r²SCAN+rVV10_energy_above_this_one_eV_a_cell": 0.28, "added_atoms": "12 Br bonded to 1 C. Broken bonds of the surface's own: 24. New ones: 8."}, {"r²SCAN+rVV10_energy_above_this_one_eV_a_cell": 1.53, "added_atoms": "10 Br bonded to 1 C; 2 Br bonded to 1 H. Broken bonds of the surface's own: 0."}]}, "structure": {"about": "Relaxed in r²SCAN+rVV10, in Cartesian Å, and without its 80 deepest atoms.", "cell": [[10.062, 0.0, 0.0], [0.0, 10.062, 0.0], [0.0, 0.0, 28.0]], "added": ["Br 3.95 9.84 13.42", "Br 8.70 9.50 13.42", "Br 3.89 5.53 13.27", "Br 8.59 5.81 13.26", "Br 1.19 1.16 13.25", "Br 6.55 1.74 12.91", "Br 1.30 7.38 12.67", "Br 6.13 7.59 12.53", "Br 1.04 4.05 12.47", "Br 3.75 2.55 11.58", "Br 1.21 2.56 9.21", "Br 6.33 2.56 9.20"], "others": ["C 8.82 10.04 11.60", "C 3.82 0.55 11.59", "C 1.27 0.29 11.57", "C 1.21 5.80 11.51", "C 6.35 0.51 11.48", "C 3.76 5.80 11.40", "C 8.75 5.97 11.37", "C 6.24 6.24 11.24", "C 0.01 0.00 10.95", "C 2.51 0.15 10.94", "C 5.11 0.24 10.90", "C 7.59 0.09 10.90", "C 2.53 5.74 10.76", "C 9.98 5.84 10.74", "C 5.01 5.84 10.69", "C 7.50 5.94 10.67", "C 2.53 9.89 9.54", "C 5.06 9.90 9.53", "C 0.01 9.89 9.52", "C 7.58 9.91 9.49", "C 2.51 5.46 9.35", "C 10.02 5.50 9.34", "C 5.01 5.44 9.32", "C 7.52 5.48 9.31", "C 3.79 9.88 8.85", "C 1.28 9.79 8.85", "C 6.31 9.81 8.83", "C 8.83 9.87 8.82", "C 3.75 5.19 8.70", "C 8.79 5.22 8.70", "C 1.24 5.31 8.69", "C 6.27 5.30 8.65", "H 3.77 2.57 8.32", "H 8.80 2.57 8.31", "H 3.78 7.53 8.29", "H 8.81 7.54 8.28", "C 3.78 9.58 7.38", "C 1.27 9.55 7.36", "C 8.81 9.57 7.36", "C 6.30 9.56 7.35", "C 8.80 4.63 7.33", "C 3.76 4.62 7.33", "C 1.25 3.04 7.32", "C 1.25 4.68 7.32", "C 3.77 2.99 7.32", "C 6.29 3.04 7.32", "C 8.80 2.99 7.31", "C 6.28 4.67 7.30", "C 3.78 7.96 7.29", "C 8.81 7.96 7.28", "C 1.26 7.99 7.21", "C 6.29 7.99 7.21", "C 2.52 9.97 6.56", "C 5.03 9.97 6.55", "C 0.00 9.97 6.55", "C 7.55 9.97 6.55", "C 2.51 2.64 6.53", "C 5.03 2.63 6.52", "C 10.06 2.64 6.52", "C 7.55 2.64 6.52", "C 2.51 4.97 6.50", "C 10.05 4.97 6.50", "C 5.02 4.97 6.49", "C 7.55 4.97 6.49", "C 2.52 7.63 6.49", "C 5.03 7.63 6.49", "C 0.00 7.63 6.49", "C 7.55 7.63 6.49"]}, "run_times": ["r²SCAN+rVV10 relaxation of the starting surface in our DFT code, with other functionals' single points (160 atoms): 915 s on 16 vCPUs (Intel Xeon).", "r²SCAN+rVV10 relaxations of a gas in our DFT code, with other functionals' single points, 6 runs (2 to 5 atoms): 29 to 1,543 s each on 8 vCPUs (AMD EPYC, AMD EPYC 9755).", "relaxations with the treatment undone, on the learned potential PET-MAD-S (1.6): 187 s on 16 vCPUs (Intel Xeon 6975P-C).", "r²SCAN+rVV10 relaxations of the surfaces that products leave behind, in our DFT code, with other functionals' single points, 2 runs (157 to 158 atoms): 6,052 to 8,200 s each on 16 vCPUs (AMD EPYC 9755, Intel Xeon).", "HSE06 single points in our DFT code, from r²SCAN+rVV10's states, 2 runs (155 to 158 atoms): 101 to 137 s each on one H100.", "a look for atoms to remove, on the learned potential PET-MAD-S (1.6): 74 s on 16 vCPUs (Intel Xeon).", "basin hopping on the learned potentials PET-MAD-XS and PET-MAD-S (1.6), 3 runs (160 atoms): 6,517 to 8,546 s each on 16 vCPUs (AMD EPYC, Intel Xeon).", "random changes to structures, with no calculation, 2 runs: 17 to 18 s each on 4 vCPUs (Intel Xeon).", "relaxations with a learned potential, and not DFT, 4 runs (160 atoms): 2 to 25 s each on one shared H100.", "r²SCAN+rVV10 relaxations of a coverage's candidates in our DFT code, with other functionals' single points, 4 runs (160 atoms): 2,885 to 7,296 s each on 16 vCPUs (AMD EPYC, AMD EPYC 9755, Intel Xeon 6975P-C)."]}